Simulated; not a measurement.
{"formula": "RbNTeO3F4", "space_group": "P-1", "property": "elastic stiffness", "method": {"name": "r²SCAN, from the stresses under small strains with the atoms relaxed, at 0 K", "program": "dft", "known_error": "In our tests of r²SCAN on semiconductors and insulators without moments, the bulk modulus was typically 6% from the measured one (167 crystals), and the shear modulus 4%, mostly too high (57)."}, "notes": ["The values leave out spin–orbit coupling.", "The remaining notes are on the crystal's structure and ground state.", "The gap in r²SCAN is typically 20 to 30% too narrow, by our tests."], "structure": {"cell": {"a": 8.411, "b": 8.423, "c": 10.236, "alpha": 71.09, "beta": 87.84, "gamma": 66.84}, "sites": [["Rb", "2i", 0.109, 0.2842, 0.3611], ["Rb", "2i", 0.363, 0.7628, 0.7369], ["N", "2i", -0.0012, 0.8129, 0.9841], ["N", "2i", 0.4987, 0.1696, 0.6356], ["Te", "2i", 0.1843, 0.7474, 0.3316], ["Te", "2i", 0.3249, 0.2759, 0.956], ["O", "2i", 0.0111, 0.7219, 0.1092], ["O", "2i", 0.1047, 0.8747, 0.9328], ["O", "2i", 0.135, 0.1558, 0.0942], ["O", "2i", 0.384, 0.1275, 0.6071], ["O", "2i", 0.3459, 0.9081, 0.3936], ["O", "2i", 0.4732, 0.2872, 0.6923], ["F", "2i", -0.0099, 0.3479, 0.6226], ["F", "2i", 0.0037, 0.9519, 0.3788], ["F", "2i", 0.1711, 0.5345, 0.8505], ["F", "2i", 0.2452, 0.6513, 0.5253], ["F", "2i", 0.2798, 0.3728, 0.1028], ["F", "2i", 0.3278, 0.4876, 0.3496], ["F", "2i", 0.4972, 0.6328, 0.0731], ["F", "2i", 0.5008, 0.0709, 0.104]], "relaxed_in": "r²SCAN", "starting_structure": "a calculated one from the Materials Project"}, "values": {"bulk_modulus_GPa": null, "shear_modulus_GPa": null, "young_modulus_GPa": null, "poisson_ratio": null, "elastically_stable": null, "elastic_constants_GPa": null, "density_g_per_cm3": 3.72}, "ground_state": {"method": "r²SCAN", "program": "dft", "energy_above_hull_meV_per_atom": 0, "magnetic_order": "none"}, "notes_on_the_results": {"notes": ["A strain of about 1% moves atoms by up to 0.60 Å, too far for the stresses to be taken as linear in it, so there are no reliable elastic constants. The crystal is very soft along that motion, or unstable. Atoms of the site O5, counting that element's sites in the structure's order, move furthest, one of them roughly along [110], under the strain ε₄ = −0.1%, ε₅ = +1.5% (x along a and y in the plane of a and b).", "A linear fit to the stresses all the same gives, in GPa, C₁₁ = 27.8, C₁₂ = 12.3, C₁₃ = 9.1, C₂₂ = 29.8, C₂₃ = 14.6, C₃₃ = 28.6, C₄₄ = 6.4, C₅₅ = −1.1, C₆₆ = 6.3, C₁₄ = 0.5, C₁₅ = −3.7, C₁₆ = 0.5, C₂₄ = 0.5, C₂₅ = 1.0, C₂₆ = −1.2, C₃₄ = 0.6, C₃₅ = 9.7, C₃₆ = 0.5, C₄₅ = 1.7, C₄₆ = −0.5, C₅₆ = 0.6 (atoms relaxed under strains of about 1%, x along a and y in the plane of a and b). By those the crystal would be mechanically unstable, but such a fit can't show that it is. These numbers may be far off, and don't count as results."]}, "run_times": {"this_property": ["r²SCAN relaxation in a fixed cell for the elastic constants, 12 runs (40 atoms, 40 k-points): from 69 s (10 steps) to 2.0 min (17 steps) on 16 vCPUs, summing to 18 min."]}}